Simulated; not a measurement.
{"formula": "Dy2S3", "space_group": "Pnma", "property": "relaxed structure and ground state", "method": {"name": "r²SCAN+rVV10", "program": "our DFT code", "in_general": "The crystal is relaxed with density functional theory in our DFT code, a plane-wave PAW code, using r²SCAN+rVV10, with spin. That is r²SCAN, a meta-GGA functional, with the nonlocal rVV10 term for dispersion forces. DFT starts from a learned potential's guess (PET-MAD or PET-OMat) where that lies near the starting structure, and from the starting structure too where the guess goes far. A few collinear magnetic orders are tried wherever a moment survives, and the relaxation keeps the starting symmetry unless such an order lowers it. All this is at 0 K, for perfectly ordered crystals, without zero-point energy, spin–orbit coupling or a Hubbard U.", "caveats": ["Holding 4f in the core leaves false steps in formation energy. Beyond La's own error against measurement, our sesquioxides in plain r²SCAN are bound too weakly by 0.4 eV for each Pr, 0.25 for Nd and 0.1 for Sm, and too strongly by up to 0.1 for Tb to Er and 0.2 for Tm.", "The steps are smaller in alloys. The energy above competing phases mostly cancels these steps. A frozen 4f shell overstates the lanthanides' contraction. In our r²SCAN tests against measured cells, insulators' volumes were typically 2% too large with Pr or Nd and 1 to 2% too small with Dy to Tm, against 0.5% too large with Y, La or Lu.", "Our PAW files hold the 4f electrons of Dy in the core, as those of a trivalent ion, so its 4f moments and levels are left out unless a method treats that shell by name."]}, "notes": ["Dy is calculated as trivalent, with its 4f electrons held in the core, so their moment and levels are left out. Its PAW file is pslibrary's, regenerated by Quantum ESPRESSO 7.5's atomic code with an added f projector that was set by agreement with VASP.", "Holding 4f in the core leaves false steps in formation energy. Beyond La's own error against measurement, our sesquioxides in plain r²SCAN are bound too weakly by 0.4 eV for each Pr, 0.25 for Nd and 0.1 for Sm, and too strongly by up to 0.1 for Tb to Er and 0.2 for Tm. Gd's and Lu's, with 4f in the valence, are 0.15 and 0.2 too weak on that scale. The steps are smaller in alloys. The energy above competing phases mostly cancels these steps. A frozen 4f shell overstates the lanthanides' contraction. In our r²SCAN tests against measured cells, insulators' volumes were typically 2% too large with Pr or Nd and 1 to 2% too small with Dy to Tm, against 0.5% too large with Y, La or Lu."], "structure": {"cell": {"a": 7.262, "b": 3.863, "c": 15.099}, "sites": [["Dy", "4c", 0.1397, 0.25, 0.2044], ["Dy", "4c", 0.2663, 0.25, 0.9573], ["S", "4c", 0.0092, 0.25, 0.3922], ["S", "4c", 0.1511, 0.25, 0.7816], ["S", "4c", 0.3766, 0.25, 0.5676]], "relaxed_in": "r²SCAN+rVV10", "starting_structure": "a measured one from the Crystallography Open Database", "before_relaxation": {"space_group": "Pnma", "cell": {"a": 7.284, "b": 3.881, "c": 15.143}, "sites": [["Dy", "4c", 0.1406, 0.25, 0.2043], ["Dy", "4c", 0.2669, 0.25, 0.9571], ["S", "4c", 0.0093, 0.25, 0.3921], ["S", "4c", 0.1499, 0.25, 0.7816], ["S", "4c", 0.3754, 0.25, 0.567]]}}, "values": {"volume_Å3_per_atom": 21.18, "density_g_per_cm3": 6.6, "band_gap_eV": 0.98, "least_direct_gap_eV": 1.01, "magnetic_order_without_4f_moments": "none"}, "measured": ["Measured at an unlisted temperature: a = 7.284 Å, b = 3.881 Å and c = 15.143 Å (Meetsma et al., Acta Crystallographica C, 1991; COD 2000171). The relaxed volume is 1.1% smaller. In the measured cell, the relaxed fractional coordinates put every atom within 0.02 Å of its measured place."], "notes_on_the_results": {"notes": ["Relaxed Dy₂S₃: space group Pnma, 20 atoms in the primitive cell, 21.18 Å³ per atom, 6.60 g/cm³", "Neighbours: Dy1 has 8 S at 2.72 to 3.05 Å. Dy2 has 7 S at 2.71 to 2.88 Å. S1 has 5 Dy at 2.71 to 3.05 Å. S2 has 5 Dy (2 at 2.72, 1 at 2.78 and 2 at 2.87 Å). S3 has 5 Dy (2 at 2.75, 2 at 2.83 and 1 at 2.86 Å). The shortest Dy–Dy distance is 3.84 Å.", "Formation energy: −2.436 eV per atom, from hcp Dy (space group P6_3/mmc) and orthorhombic S₈ (space group Fddd).", "Magnetism: no moments survive from a start with parallel spins. Dy's 4f moment is left out, since its 4f electrons are held in the core.", "Band gap (r²SCAN+rVV10): 0.98 eV, indirect, from a point near k = (0.4, 0, 0) to Γ. The least direct gap is 1.01 eV, at Γ. Here k is in the reciprocal axes of the conventional cell."]}, "run_times": {"this_calculation": ["The learned potential PET-OMat, first guess at the structure, which DFT may not use (20 atoms): 9 s on 4 vCPUs (Intel Xeon).", "Our DFT code, r²SCAN+rVV10 single point (20 atoms, 24 k-points, spin-polarised): 41 s on 4 vCPUs (Intel Xeon).", "Our DFT code, r²SCAN+rVV10 single point (20 atoms, 96 k-points): 12 s on 16 vCPUs (Intel Xeon).", "Our DFT code, r²SCAN+rVV10 relaxation (20 atoms, 40 k-points, 5 steps): 8 s on 16 vCPUs (AMD EPYC).", "Our DFT code, r²SCAN+rVV10 single point with band energies, 2 runs (20 atoms, 24 k-points): 6 s (bands at 23 k-points) and 8 s (bands at 57 k-points) on 16 vCPUs (AMD EPYC).", "Our DFT code, r²SCAN+rVV10 single point with band energies (20 atoms, 24 k-points, bands at 7 k-points): 22 s on 4 vCPUs (Intel Xeon).", "Together these used 14 vCPU-minutes."]}}